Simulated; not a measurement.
{"formula": "ZnSiO3", "space_group": "Ibam", "property": "large polarons", "method": {"name": "r²SCAN, by Fröhlich's model and Feynman's solution of it, from the band masses, the Born charges and the vibrations at Γ", "program": "dft", "known_error": "In our tests on six simple semiconductors and halides, the electrons' coupling lay within 20% of the value that follows from measurements in five (listed by Devreese, arXiv:cond-mat/0004497) and was half of it in CuCl (whose measured phonon we took from memory), and holes, edges of d or f bands and compounds of Pb, Bi or Po weren't tested."}, "notes": ["Masses are in electron masses, at the polar phonons' energy from each band edge, and α is the Fröhlich coupling. The model leaves out short-range forces, which can trap a carrier whatever its α.", "Here k is in the reciprocal vectors of the cell that is given.", "The remaining notes are on the crystal's structure and ground state.", "The gap in r²SCAN is typically 20 to 30% too narrow, by our tests."], "caution": "The crystal's structure or ground state is in some doubt; see the notes after the results.", "values": {"electron_frohlich_coupling": 1.82, "electron_polaron_binding_meV": 138, "electron_polaron_mass_m_e": 0.63, "hole_frohlich_coupling": null, "hole_polaron_binding_meV": null, "hole_polaron_mass_m_e": null, "mean_longitudinal_polar_phonon_meV": 74}, "structure": {"cell": {"a": 9.385, "b": 9.625, "c": 5.469}, "sites": [["Zn", "8g", 0, 0.1886, 0.25], ["Si", "8j", 0.2084, 0.4179, 0], ["O", "8f", 0.3347, 0, 0.25], ["O", "8j", 0.12, 0.8963, 0], ["O", "8j", 0.1189, 0.274, 0]], "relaxed_in": "r²SCAN", "starting_structure": "a calculated one from the Alexandria database"}, "ground_state": {"method": "r²SCAN", "program": "dft", "energy_above_hull_meV_per_atom": 39, "magnetic_order": "none"}, "notes_on_the_results": {"notes": ["ε∞ is 2.80 and ε₀ is 6.04, and 1/ε∞ − 1/ε₀, as a mean over directions, is 0.191. The longitudinal polar modes that screen most lie between 32 and 141 meV. One mean stands for them only roughly.", "Electrons, at Γ: the conductivity mass is 0.45, and α uses ⟨√m⟩² = 0.45. Summed over the polar modes, α is 1.82, and with a mean phonon of 74 meV the length √(ħ/2mω) is 10.8 Å. The polaron is bound by 138 meV, and its mass is 0.63.", "Holes, at a point near k = (0.73, 0, 0): the conductivity mass is 7.3, and α uses ⟨√m⟩² = 8.8. Summed over the polar modes, α is 8.16, and with a mean phonon of 73 meV the length √(ħ/2mω) is 2.4 Å. The polaron is bound by 730 meV, and its mass is 230. The polaron's binding and mass are unsure, since so strongly coupled a carrier may well trap itself and hop, which a large polaron's model doesn't describe. None of these numbers for the holes counts as a value, since in r²SCAN another valley at a point near k = (0, 0.54, 0.46), or a flat stretch of the band, lies within 0.05 eV of their edge, and the model leaves that out.", "The remaining notes are on the crystal's structure and ground state.", "The crystal's relaxation moved far from the starting structure.", "Another structure of this formula, a measured one (COD 2106565) in space group C2/c, lies 11 meV per atom below the crystal."]}, "run_times": {"this_property": ["r²SCAN DFPT Γ-point phonons, permittivity and Born charges with their ground state (20 atoms, 45 k-points, further k-points of its own for the field's response): 37 s on 16 vCPUs (Intel Xeon).", "r²SCAN single point with band energies, 2 runs (20 atoms, 45 k-points): 11 s (bands at 56 k-points) and 15 s (bands at 98 k-points) on 16 vCPUs (Intel Xeon).", "r²SCAN single point with band energies, 3 runs (20 atoms, 45 k-points): from 7 s (bands at 11 k-points) to 25 s (bands at 27 k-points) on 4 vCPUs (Intel Xeon), summing to 42 s.", "Together these used 20 vCPU-minutes."]}}